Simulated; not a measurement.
{"formula": "Ba8Bi4O3", "space_group": "I4/mmm", "property": "orbital make-up of the electronic states", "method": {"name": "r²SCAN+rVV10, with Löwdin's projections of the states", "program": "our DFT code", "known_error": "In our tests on 61 crystals, our DFT code and VASP agreed within 0.05 eV on a centre and 1 point on a share nine times in ten, but another choice of orbitals often changes a share by 10 to 60% of itself, and typically moves a centre by 0.1 eV, or by 0.3 for an early metal's d and 0.7 for a metal's p."}, "notes": ["Our DFT code projects the states on free atoms' orbitals, made orthogonal by Löwdin's method, and our own script averages over energy, so counts and shares are approximate.", "A shell's centre is the mean energy of the middle 80% of its filled states, over all its element's atoms, and its marks are the means around their 10% and 90% points. Its count includes its share of the bonds, so a formally empty shell has one too.", "What a shell has below the lowest energy that is counted, as in the 2s bands of N, O and F, is left out, so its count can be short.", "Energies are from the Fermi level, and states are counted down to −12 eV, or −17 for Ba 5p and Bi 6s. A shell may have gaps between its marks, so its centre is a mean and needn't be a level. Weight in a distant band can pull a mark far out, and the centre too.", "Densities of states are of both spins, and are converged to about 5%, except beside narrow peaks and in dips. Those at the Fermi level are averaged over about 0.1 eV, so beside a steep edge they take in its tail.", "The rest of the states lies in shells that aren't named, such as most elements' outer s, or in no orbital, as between the atoms. Most metals' empty p shells aren't projected on, so their neighbours' counts and shares take in part of that weight.", "The empty d shell of Ba is projected on for the shares, and not for the counts.", "The d shell of Ba is wide enough to take in part of the neighbours' states, so its weight at the Fermi level can be too high.", "These states are calculated without spin–orbit coupling, which would split Ba 5p and Bi 6p."], "structure": {"cell": {"a": 5.167, "c": 39.312}, "sites": [["Ba", "4c", 0, 0.5, 0], ["Ba", "4d", 0, 0.5, 0.25], ["Ba", "4e", 0, 0, 0.0824], ["Ba", "4e", 0, 0, 0.3342], ["Bi", "4e", 0, 0, 0.1724], ["Bi", "4e", 0, 0, 0.434], ["O", "2a", 0, 0, 0], ["O", "4e", 0, 0, 0.2723]], "relaxed_in": "r²SCAN+rVV10", "starting_structure": "a calculated one from the Open Quantum Materials Database"}, "values": {"filled_shells": {"Ba 5p": {"electrons_per_atom": 5.9, "centre_eV": -12.66, "lower_mark_eV": -13.4, "upper_mark_eV": -11.7}, "Bi 6s": {"electrons_per_atom": 1.8, "centre_eV": -9.26, "lower_mark_eV": -9.7, "upper_mark_eV": -9.1}, "Bi 6p": {"electrons_per_atom": 4.6, "centre_eV": -0.57, "lower_mark_eV": -1.4, "upper_mark_eV": -0.1}, "O 2p": {"electrons_per_atom": 5.3, "centre_eV": -1.99, "lower_mark_eV": -2.9, "upper_mark_eV": -1.3}}, "states_at_the_fermi_level_per_eV_per_atom": 0.67, "mean_states_per_eV_per_atom_in_ranges_from_the_fermi_level": {"−1.5 to 0 eV": 1.07, "−0.3 to 0 eV": 1.63, "0 to 0.3 eV": 0.36, "0 to 1.5 eV": 0.09}, "shares_at_the_fermi_level_percent": {"Bi 6p": 71, "Ba 5d": 19, "O 2p": 5, "the rest": 4}, "states_at_the_fermi_level_per_eV_per_atom_of_its_element": {"Ba 5d": 0.24, "Bi 6s": 0.004, "Bi 6p": 1.79, "O 2p": 0.18}}, "ground_state": {"method": "r²SCAN+rVV10", "program": "our DFT code", "energy_above_hull_meV_per_atom": 96, "magnetic_order": "none"}, "notes_on_the_results": {"notes": ["Within 1.5 eV of the Fermi level the density of states, per eV and atom and averaged over about 0.1 eV, is highest (1.86) at −0.20 eV. It stays above half of that from −0.53 to −0.03 eV. Unaveraged, it is under 0.002, as in a gap or a very light band, from about +0.58 to +1.43 eV."]}, "run_times": {"this_property": ["Our DFT code, r²SCAN+rVV10 single point with density of states, 2 runs (15 atoms, 7×7×7 k-mesh, 13×13×13 k-mesh for the density of states): 89 s to 1.7 min each on 16 vCPUs (AMD EPYC).", "Of these, the runs added for the analysis of the shells (methods run: r²SCAN+rVV10) used 27 vCPU-minutes.", "Of these, the runs added for the analysis of the Fermi level (methods run: r²SCAN+rVV10) used 24 vCPU-minutes.", "A calculation may also rest on runs that weren't added for it."]}}